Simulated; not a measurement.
{"formula": "TlSn2Br5", "space_group": "I4/mcm", "property": "surface energy and band edges", "of": {"face": "(0 0 1)", "termination": "half a plane of Tl, with 2 Br at 1.58 Å beneath it as cut"}, "method": {"name": "r²SCAN+rVV10 on a slab, with HSE06 for the band edges that are marked so", "program": "dft", "known_error": "In our tests on ten faces, ionisation energies were on average 0.4 eV off in HSE06 and 0.8 in r²SCAN, and up to 1.1 and 1.7 too low (MgO), and seven faces' affinities 0.3 and 0.4 eV off on average, and up to 0.9 and 1.2; the surface energy is untested."}, "notes": ["The cut leaves half of one plane on each side, and a face that ends in a whole plane can have very different values.", "The cut breaks 14.5 Tl–Br (3.49 to 3.56 Å) bonds per nm², for the two new faces together.", "The slab is bare and stoichiometric. A learned potential (PET-OMat) chose its cut and starting positions, from which r²SCAN+rVV10 relaxed it, with its middle held. A reconstruction may have been missed.", "The remaining notes are on the crystal's structure and ground state.", "Without spin–orbit coupling, the gap in r²SCAN+rVV10 of a halide of Tl or Pb is typically about 10% too narrow."], "values": {"surface_energy_J_per_m2": 0.22, "ionisation_energy_eV": 5.92, "electron_affinity_eV": 3.41, "ionisation_energy_hse06_eV": 6.19, "electron_affinity_hse06_eV": 3.2, "gap_at_face_eV": 2.51, "tensile_surface_stress_averaged_over_directions_N_per_m": -0.1, "outer_atoms_move_out_from_slab_middle_A": {"Tl": -0.41}}, "structure": {"cell": {"a": 8.291, "c": 14.249}, "sites": [["Tl", "4a", 0, 0, 0.25], ["Sn", "8h", 0.1749, 0.6749, 0], ["Br", "4c", 0, 0, 0], ["Br", "16l", 0.1604, 0.6604, 0.3606]], "relaxed_in": "r²SCAN+rVV10", "starting_structure": "a calculated one from the Materials Project", "slab": {"atoms": 48, "thickness_A": 21.4, "surface_cell": {"a": 8.29, "b": 8.29, "gamma": 90.0}}}, "ground_state": {"method": "r²SCAN+rVV10", "program": "dft", "energy_above_hull_meV_per_atom": 0, "magnetic_order": "none"}, "notes_on_the_results": {"notes": ["The values leave out spin–orbit coupling, which takes the crystal's gap from 2.51 to 2.45 eV, and can move both band edges.", "Another cut of this face gives 0.3 J/m²."]}, "run_times": {"this_property": ["The learned potential PET-OMat, first guess at the structure, which DFT may not use (16 atoms): 7 s on 4 vCPUs (Intel Xeon).", "The learned potential PET-OMat, screening and relaxations of candidate slabs, 3 runs (at most 128 atoms): from 92 s (1 face) to 8.1 min (13 faces) on 16 vCPUs, summing to 12 min.", "r²SCAN+rVV10 relaxation in a fixed cell, 7 runs (cell with vacuum): from 11 s (32 atoms, 4 k-points, 6 steps) to 1.7 min (96 atoms, 2 k-points, 6 steps) on 16 vCPUs, summing to 6.2 min.", "r²SCAN+rVV10 single point, 11 runs: from 9 s (32 atoms, 9 k-points, cell with vacuum) to 1.9 min (96 atoms, 6 k-points, cell with vacuum) on 16 vCPUs, summing to 6.2 min.", "r²SCAN+rVV10 single point, 4 runs: from 18 s (16 atoms, 36 k-points) to 54 s (32 atoms, 4 k-points, cell with vacuum) on 4 vCPUs (Intel Xeon), summing to 2.3 min.", "r²SCAN+rVV10 single point with band energies, 4 runs (cell with vacuum): from 28 s (48 atoms, 9 k-points, bands at 11 k-points) to 3.7 min (96 atoms, 6 k-points, bands at 14 k-points) on 16 vCPUs, summing to 6.5 min.", "r²SCAN+rVV10 single point with band energies, 2 runs (16 atoms, bands at 1 k-point): 11 s (3×3×3 k-mesh) and 11 s (16 k-points) on 4 vCPUs (Intel Xeon).", "HSE06 single point with band energies (16 atoms, 3×3×3 k-mesh, bands at 2 k-points): 14 s on 16 vCPUs (AMD EPYC).", "HSE06 single point, 4 runs (cell with vacuum): from 51 s (32 atoms, 4 k-points) to 2.6 min (64 atoms, 2 k-points) on 16 vCPUs (Intel Xeon), summing to 6.7 min.", "r²SCAN+rVV10 relaxation in a fixed cell (64 atoms, 4 k-points, cell with vacuum, 7 steps): 5 s on one H100 GPU.", "Together these used 10 vCPU-hours and 5 s of an H100.", "These runs were for 4 cuts of its faces together."]}}